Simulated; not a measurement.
{"formula": "VCrC2", "space_group": "R-3m", "property": "relaxed structure and formation energy", "method": {"name": "r²SCAN", "program": "dft", "known_error": "On magnetic metals in our tests, it missed measured formation enthalpies by 0.08 eV per atom and volumes by 2% on average. Its competing phases and elements may have used any of our builds. Put on one zero, their energies agreed within 0.13 meV per atom in nine of ten, but about one magnetic run in fifty ended in another state."}, "notes": ["A learned potential took the relaxation's first steps, and DFT finished it. No distortion of lower symmetry was looked for, except any that an order of spins or orbitals brings, so the crystal may be unstable against one.", "The hull is built from a list of measured and predicted phases of these elements, in the same method. Most of those were relaxed by a learned potential and then loosely by DFT, which in a few left the potential's cell as it was.", "In our tests the cohesive energies of 22 transition metals missed by 0.4 eV per atom on average, and a compound carries its elements' errors in proportion.", "The states at the Fermi level are averaged over about 0.1 eV.", "The formation energy is relative to bcc V, antiferromagnetic bcc Cr and graphite.", "Our list of phases has no other structure of this formula, so none was compared.", "The relaxed crystal is itself among the listed phases, one from the Materials Project.", "r²SCAN puts the magnetic metals Cr, Fe and Co too low in energy beside many of their compounds, so one that has been made can seem unstable, most of all where that element is among its competing phases. In our tests, the formation energies of CoSb, Co₂P, Zr₂Co, HfCo₂, FeGe, FeSi and Cr₃Si lay about 0.1 to 0.2 eV per atom above measured ones, but those of Pt's alloys with Cr or Fe (CrPt₃, FePt, FePt₃ and Fe₃Pt) lay about as far below.", "r²SCAN can give a metal moments that are too large, or that the real one lacks, and can choose the wrong order."], "caution": "Some of these results are doubtful; see the notes after them.", "structure": {"cell": {"a": 2.942, "c": 14.217}, "sites": [["V", "3a", 0, 0, 0], ["Cr", "3b", 0, 0, 0.5], ["C", "6c", 0, 0, 0.2504]], "relaxed_in": "r²SCAN", "before_relaxation": {"source": "a calculated one from the Alexandria database", "space_group": "R-3m", "cell": {"a": 2.925, "c": 14.188}, "sites": [["V", "3a", 0, 0, 0], ["Cr", "3b", 0, 0, 0.5], ["C", "6c", 0, 0, 0.2486]]}}, "values": {"formation_energy_eV_per_atom": -0.212, "energy_above_hull_meV_per_atom": 93, "cohesive_energy_eV_per_atom": 6.06, "band_gap_eV": 0.0, "states_at_fermi_level_per_eV_per_atom": 0.31, "unenhanced_sommerfeld_coefficient_mJ_per_K2_per_mol_of_atoms": 0.72, "density_g_per_cm3": 5.93, "volume_Å3_per_atom": 8.88, "magnetic_order": "antiferromagnetic", "kind_of_order_is_decided_in_this_method": true, "net_moment_μB_per_formula_unit": 0.0, "dimensions_of_bonding": 3, "is_polar": false, "nearest_neighbours_Å": {"Cr–C": 2.07, "V–C": 2.07}, "neighbours": {"V": "6 C at 2.07 Å, 6 Cr at 2.92 Å and 6 V at 2.94 Å [VC₆ octahedron]", "Cr": "6 C at 2.07 Å, 6 V at 2.92 Å and 6 Cr at 2.94 Å [CrC₆ octahedron]", "C": "3 V at 2.07 Å and 3 Cr at 2.07 Å"}, "lowest_mixture_of_other_formulas": [{"formula": "V6C5", "space_group": "P3_112", "share_of_atoms": 0.458, "formation_energy_eV_per_atom": -0.662, "structure_is_from": "the Materials Project"}, {"formula": "Cr3C2", "space_group": "Pnma", "share_of_atoms": 0.417, "formation_energy_eV_per_atom": -0.004, "structure_is_from": "the Materials Project"}, {"formula": "C", "share_of_atoms": 0.125}], "energy_above_that_mixture_meV_per_atom": 93}, "notes_on_the_results": {"notes": ["Through its 6 C, V shares edges with 6 V and 6 Cr, and corners with 6 Cr. Through its 6 C, Cr shares edges with 6 V and 6 Cr, and corners with 6 V.", "In its magnetic order, a distortion strains the crystal by up to 1.0%, which is averaged out in the structure that is given."]}, "run_times": {"relaxation_and_ground_state": ["The learned potential PET-OMat, first guess at the structure, which DFT may not use (4 atoms): 12 s on 4 vCPUs (AMD EPYC).", "r²SCAN single point, 12 runs: from 6 s (4 atoms, 256 k-points, spin-polarised) to 14 s (8 atoms, 675 k-points, spin-polarised, light settings) on 4 vCPUs (AMD EPYC), summing to 2.0 min.", "r²SCAN single point, 10 runs (spin-polarised): from 8 s to 18 s (both of those: 16 atoms, 400 k-points, light settings) on 16 vCPUs (AMD EPYC), summing to 1.8 min.", "r²SCAN relaxation (4 atoms, 1,323 k-points, spin-polarised, 6 steps): 15 s on 4 vCPUs (AMD EPYC).", "r²SCAN relaxation, 2 runs (spin-polarised): 14 s (8 atoms, 540 k-points, 7 steps) and 17 s (4 atoms, 6,912 k-points, 6 steps) on 16 vCPUs (AMD EPYC).", "r²SCAN single point with band energies (8 atoms, 1,248 k-points, bands at 804 k-points, spin-polarised): 31 s on 16 vCPUs (AMD EPYC).", "Together these used 55 vCPU-minutes."]}}